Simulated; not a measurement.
{"formula": "Sc2Mn3Ge", "space_group": "Ama2", "property": "orbital make-up of the electronic states", "method": {"name": "r²SCAN, with Löwdin's projections of the states", "program": "our DFT code", "known_error": "In our tests on 61 crystals, our DFT code and VASP agreed within 0.05 eV on a centre and 1 point on a share nine times in ten, but another choice of orbitals often changes a share by 10 to 60% of itself, and typically moves a centre by 0.1 eV, or by 0.3 for an early metal's d and 0.7 for a metal's p."}, "notes": ["Our DFT code projects the states on free atoms' orbitals, made orthogonal by Löwdin's method, and our own script averages over energy, so counts and shares are approximate.", "A shell's centre is the mean energy of the middle 80% of its filled states, over all its element's atoms, and its marks are the means around their 10% and 90% points. Its count includes its share of the bonds, so a formally empty shell has one too.", "Energies are from the Fermi level, and states are counted down to −12 eV, or −17 for Sc 3d, Ge 4s and Ge 4p. A shell may have gaps between its marks, so its centre is a mean and needn't be a level. Weight in a distant band can pull a mark far out, and the centre too.", "Densities of states are of both spins, and are converged to about 5%, except beside narrow peaks and in dips. Those at the Fermi level are averaged over about 0.1 eV, so beside a steep edge they take in its tail.", "The rest of the states lies in shells that aren't named, such as most elements' outer s, or in no orbital, as between the atoms. Most metals' empty p shells aren't projected on, so their neighbours' counts and shares take in part of that weight.", "The d shell of Sc is wide enough to take in part of the neighbours' states, so its weight in the filled states and at the Fermi level can be too high.", "The remaining notes are on the crystal's structure and ground state.", "r²SCAN can give a metal moments that are too large, or that the real one lacks, and can choose the wrong order.", "r²SCAN's large moments on Mn made several metals' volumes over 5% too large in our tests."], "caution": "The crystal's structure or ground state is in some doubt; see the notes after the results.", "structure": {"cell": {"a": 8.376, "b": 9.153, "c": 5.252}, "sites": [["Sc", "8c", 0.0644, 0.1701, 0], ["Mn", "4b", 0.25, 0.1715, 0.4925], ["Mn", "4b", 0.25, 0.413, 0.7153], ["Mn", "4b", 0.25, 0.4171, 0.2308], ["Ge", "4a", 0, 0, 0.4631]], "relaxed_in": "r²SCAN", "starting_structure": "a calculated one from the Alexandria database"}, "values": {"filled_shells": {"Sc 3d": {"electrons_per_atom": 1.9, "centre_eV": -1.63, "lower_mark_eV": -4.3, "upper_mark_eV": -0.3}, "Mn 3d": {"electrons_per_atom": 5.6, "centre_eV": -2.86, "lower_mark_eV": -4.0, "upper_mark_eV": -0.9}, "Ge 4s": {"electrons_per_atom": 1.5, "centre_eV": -9.32, "lower_mark_eV": -10.1, "upper_mark_eV": -4.5}, "Ge 4p": {"electrons_per_atom": 3.6, "centre_eV": -3.36, "lower_mark_eV": -5.5, "upper_mark_eV": -1.1}}, "states_at_the_fermi_level_per_eV_per_atom": 0.64, "mean_states_per_eV_per_atom_in_ranges_from_the_fermi_level": {"−1.5 to 0 eV": 0.76, "−0.3 to 0 eV": 0.71, "0 to 0.3 eV": 0.78, "0 to 1.5 eV": 0.99}, "shares_at_the_fermi_level_percent": {"Mn 3d": 46, "Sc 3d": 32, "Ge 4p": 3, "the rest": 19}, "states_at_the_fermi_level_per_eV_per_atom_of_its_element": {"Sc 3d": 0.62, "Mn 3d": 0.59, "Ge 4s": 0.015, "Ge 4p": 0.11}}, "ground_state": {"method": "r²SCAN", "program": "our DFT code", "energy_above_hull_meV_per_atom": 66, "magnetic_order": "antiferromagnetic"}, "notes_on_the_results": {"notes": ["Within 1.5 eV of the Fermi level the density of states, per eV and atom and averaged over about 0.1 eV, is highest (1.33) at +1.10 eV. Within 1.5 eV of the Fermi level it is lowest (0.56) at −1.15 eV.", "The remaining notes are on the crystal's structure and ground state.", "The crystal's relaxation began in space group P6_3/mmc with 12 atoms in the primitive cell, and didn't keep that symmetry.", "A non-collinear magnetic order, of which none was calculated, is likely to be lower.", "Against the structure on which the magnetic orders were first compared, the lowest one's relaxation strains the crystal by up to 2.5% and shifts atoms by up to 0.11 Å."]}, "run_times": {"this_property": ["Our DFT code, r²SCAN single point with density of states (24 atoms, 140 k-points, 728-point k-mesh for the density of states, spin-polarised): 9.0 min on 16 vCPUs (Intel Xeon)."]}}